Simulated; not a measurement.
{"formula": "C9H10ClFO2S", "space_group": "P-1", "property": "Bader charges", "method": {"name": "r²SCAN+rVV10, with Bader's analysis of the density", "program": "our DFT code", "known_error": "In our tests on over 100 crystals, our DFT code's and VASP's mean charges of an element differed by 0.01 e in the median, and by about 0.3 e at most, in perchlorates, where our DFT code's match a calculation with all the electrons."}, "notes": ["Sites are numbered by element in the order of the structure's list, and are given only where an element's atoms differ by 0.05 e or more.", "A Bader charge is not an oxidation state: in a salt it's usually smaller, and in an alloy it also counts how the atoms share the space.", "Our own script averages the atoms' charges, and gives any maximum of the density on a bond between two like atoms of a non-metal or metalloid to those atoms.", "The remaining notes are on the crystal's structure and ground state.", "In a crystal of molecules, the gap in r²SCAN+rVV10 was typically 35 to 45% narrower than by G₀W₀ in our tests."], "structure": {"cell": {"a": 5.638, "b": 7.609, "c": 11.733, "alpha": 74.09, "beta": 87.01, "gamma": 88.74}, "sites": [["C", "2i", 0.068, 0.187, 0.0837], ["C", "2i", 0.1067, 0.5564, 0.801], ["C", "2i", 0.1078, 0.3545, 0.2277], ["C", "2i", 0.146, 0.7221, 0.9443], ["C", "2i", 0.197, 0.2272, 0.1707], ["C", "2i", 0.2083, 0.22, 0.4592], ["C", "2i", 0.2366, 0.5952, 0.8884], ["C", "2i", 0.2435, 0.103, 0.6765], ["C", "2i", 0.3399, 0.2403, 0.5647], ["H", "2i", 0.0153, 0.2229, 0.4736], ["H", "2i", 0.0543, 0.1238, 0.6924], ["H", "2i", 0.1338, 0.0894, 0.0374], ["H", "2i", 0.1697, 0.4553, 0.7571], ["H", "2i", 0.2667, 0.0957, 0.4355], ["H", "2i", 0.28, 0.9628, 0.6733], ["H", "2i", 0.3058, 0.3781, 0.575], ["H", "2i", 0.3657, 0.1587, 0.1931], ["H", "2i", 0.3254, 0.715, 0.4169], ["H", "2i", 0.4034, 0.5256, 0.9137], ["O", "2i", 0.1566, 0.5752, 0.3633], ["O", "2i", 0.4152, 0.7871, 0.4579], ["S", "2i", 0.2815, 0.415, 0.3337], ["Cl", "2i", 0.388, 0.1334, 0.8032], ["F", "2i", 0.2701, 0.7572, 0.0306]], "relaxed_in": "r²SCAN+rVV10", "starting_structure": "a measured one from the Crystallography Open Database"}, "values": {"mean_charges_e": {"C": 0.09, "H": 0.14, "O": -1.27, "S": 1.31, "Cl": -0.3, "F": -0.69}, "charges_of_unlike_sites_e": {"C1": 0.02, "C2": 0.0, "C3": -0.22, "C4": 0.48, "C5": -0.02, "C6": -0.17, "C7": 0.01, "C8": 0.09, "C9": 0.58, "H1": 0.09, "H2": 0.1, "H3": 0.1, "H4": 0.11, "H5": 0.1, "H6": 0.07, "H7": 0.05, "H8": 0.09, "H9": 0.63, "H10": 0.08, "O1": -1.33, "O2": -1.2}, "mean_basin_volumes_Å3": {"C": 9.6, "H": 5.8, "O": 17.2, "S": 16.4, "Cl": 29.0, "F": 16.5}}, "ground_state": {"method": "r²SCAN+rVV10", "program": "our DFT code", "energy_above_hull_meV_per_atom": 240, "magnetic_order": "none"}, "notes_on_the_results": {"notes": ["The remaining notes are on the crystal's structure and ground state.", "Its volume ends 7% smaller than in the measured structure from which it began. The calculation leaves out thermal and zero-point expansion."]}, "run_times": {"this_property": ["Our DFT code, r²SCAN+rVV10 single point with Bader charges (48 atoms, 96 k-points): 29 s on 16 vCPUs (AMD EPYC)."]}}